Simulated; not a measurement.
{"material": "amorphous SiO₂/largely crystalline HfO₂ with an oxide layer of 50% Be and 50% La, at 3.6×10¹⁴ cations/cm²", "family": "thinner and thicker dipole layers between amorphous silica and largely crystalline hafnia", "design": {"dopant": "La", "codopant": "Be", "share": 50, "cations": 4}, "added_cations_1e14_per_cm2": {"Be": 1.81, "La": 1.81}, "method": "Learned potentials made this structure. NEP89 quenched the two films, and PET-MAD relaxed them, and then, with every mass set to 25 u, melted the middle of the stack at 5000 K, held it at 3200 K for 4.5 ps, cooled it to 1400 K in 9 ps and then to 100 K, and relaxed it. r²SCAN at 500 eV (PAW, Γ point, dipole correction) then relaxed it for up to 12 steps, towards 0.12 eV/Å. Atoms tagged 0 stayed where the potentials put them, and those tagged 2 moved as one body. The undoped stacks' and crystalline oxides' values were calculated beforehand in the DFT code, with the same PAW files. A threshold shift is the vacuum step of a blank, which is the same stack with a layer of HfO₂, less this stack's. The blank's layer has as many cations as this one. What HSE06 adds to the blank is taken from a blank with eight. No cell was tested for whether bonds still join the silica to the hafnia.", "check_against_measurements": "At this dose the method failed its check. With La, Al and Y, mean shifts from the blank were 0.165 V off, where predicting no shift gives 0.166, though the three came out in the measured order. From the stack with no layer, which wasn't the check's zero, they were 0.05 V off. The measured values were interpolated or scaled from other doses, and the other elements and quantities are unchecked at this one. No measured shift was compared for Be. Measured with La alone, in other stacks: −55 mV for each 10¹⁴/cm² (Suarez-Segovia et al., IEEE Electron Device Letters), and −0.35 V from a cap of unknown dose (Sato et al., VLSI Symposium 2008).", "limits": "There is no silicon channel, gate metal or fixed charge, and the layer was put at the interface by hand. The potentials have no explicit long-range electrostatics. PET-MAD's energies favour large dipoles more than r²SCAN's do, so it probably exaggerates differences between layers. The slab's free faces can set its gap. The melt's height is fixed by an assumed volume for each oxide, which the added thickness mostly repeats.", "note": "This is one small glass. Its step scatters from glass to glass by 0.6 to 1.2 V, depending on the layer, so only the mean of many is a prediction. A state's shares are as the DFT code divides it among the atoms, and another division would give other shares.", "zero_of_the_shifts": "The blank only adds HfO₂ to HfO₂, which should shift nothing, yet its vacuum step lies 0.21 ± 0.05 V from that of the stack with no layer, for an unknown cause. So the zero of these shifts is unsure by about that much, and those from the blank were mostly more negative than the measured ones.", "threshold_shift_of_all_cells_V": {"mean": -0.301, "standard_error": 0.077, "cells": 127, "mean_from_the_stack_with_no_layer": -0.089}, "r2SCAN": {"vacuum_step_hafnia_less_silica_eV": -1.852, "slab_gap_eV": 3.956, "highest_filled_state_shares": {"Si": 0.0, "O": 0.95, "Hf": 0.05, "La": 0.0, "Be": 0.0}, "lowest_empty_state_shares": {"Si": 0.0, "O": 0.39, "Hf": 0.6, "La": 0.0, "Be": 0.0}, "threshold_shift_V": -0.106, "largest_force_left_eV_per_angstrom": 0.118, "dopants": {"Be": {"effective_coordination_number": 2.92, "oxygen_bond_angstrom": 1.54, "share_of_its_oxygens_on_Si": 0.5, "share_of_its_oxygens_on_Hf": 0.5}, "La": {"effective_coordination_number": 5.51, "oxygen_bond_angstrom": 2.445, "share_of_its_oxygens_on_Si": 0.36, "share_of_its_oxygens_on_Hf": 0.82}}, "Si_O_Si_bridges": 41, "oxygens_on_one_Si": 14, "O_O_bonds": 0}, "structure_from_the_learned_potentials": {"cell_angstrom": [10.5, 10.5, 28.0], "elements": "Si Si Si O Si O Si O O O O Si Si Si Si O O Si O Si Si O O Si O Si O O Si O O Si O Si O Si Si O Si Si Si O O O O O O O O Si O O O O Si O O O O O O O O O O O O O O O O O O Hf Hf O O O O O O O O O Hf O O O O O O O O Hf O O O Hf O Hf O O Hf O Hf Hf Hf O O O Hf O O Hf Hf O O Hf O O Hf Hf O O O Hf Hf O O Hf Hf O Hf O O O O Hf Hf O O Hf O O La O O O La Be O Be O", "tags": "101111000111011101011101101001101000010001110000010101001001000001010111211112112111222122212111221211221122222222112222112121111211212112121221111111111", "positions_angstrom": [[4.271, 7.272, 10.594], [4.583, 10.281, 6.386], [4.797, 3.016, 13.392], [10.254, 8.818, 10.461], [6.151, 1.01, 17.955], [8.284, 4.105, 10.37], [7.96, 3.932, 8.772], [3.571, 0.845, 5.628], [2.392, 4.998, 7.89], [10.143, 10.429, 12.476], [5.7, 6.924, 9.903], [6.566, 5.56, 13.666], [2.43, 1.911, 6.145], [4.608, 7.79, 13.476], [5.297, 2.148, 10.749], [2.738, 0.701, 9.957], [4.439, 0.126, 7.989], [3.33, 10.216, 11.098], [9.932, 1.533, 7.645], [8.395, 5.404, 11.337], [9.376, 10.06, 11.081], [4.262, 6.922, 12.173], [4.771, 2.489, 9.167], [9.347, 6.008, 14.011], [3.167, 6.335, 9.936], [3.667, 1.329, 8.791], [4.708, 0.626, 11.35], [2.744, 3.464, 5.717], [8.448, 7.494, 6.943], [9.387, 0.757, 16.316], [9.138, 7.61, 14.016], [3.612, 7.319, 6.674], [3.442, 2.986, 14.216], [7.721, 10.218, 6.205], [0.664, 5.128, 6.025], [2.115, 6.365, 8.722], [6.062, 6.389, 8.412], [7.871, 9.614, 11.468], [2.249, 4.91, 6.266], [8.604, 1.15, 8.498], [9.87, 1.815, 6.041], [4.624, 3.222, 11.775], [8.719, 6.677, 10.423], [6.973, 5.636, 12.109], [9.361, 3.34, 5.704], [0.924, 1.578, 5.576], [7.606, 2.42, 8.314], [9.434, 7.773, 8.221], [8.337, 8.736, 5.903], [9.929, 7.444, 9.685], [4.711, 6.505, 7.552], [6.795, 1.757, 11.1], [7.852, 10.403, 7.818], [8.724, 8.79, 16.644], [9.651, 4.77, 6.447], [9.295, 4.494, 8.02], [0.705, 6.48, 9.494], [6.132, 10.405, 5.86], [3.072, 6.178, 5.617], [4.455, 6.811, 16.918], [4.128, 8.732, 6.087], [7.008, 7.414, 7.637], [8.808, 6.131, 6.113], [6.715, 4.896, 8.402], [2.352, 7.602, 7.683], [7.925, 5.325, 14.526], [8.712, 0.802, 5.462], [3.888, 8.837, 10.452], [2.51, 1.845, 7.772], [9.201, 0.741, 9.954], [5.785, 6.871, 14.233], [9.523, 5.341, 12.514], [8.684, 1.675, 22.465], [2.135, 8.737, 15.902], [3.042, 10.267, 18.401], [9.821, 5.552, 18.32], [5.364, 9.184, 13.209], [8.654, 3.425, 20.511], [2.382, 10.012, 12.333], [9.992, 1.504, 18.828], [1.0, 8.661, 22.538], [1.967, 8.604, 18.309], [4.583, 5.1, 18.934], [1.695, 6.869, 16.582], [4.809, 5.163, 20.995], [8.688, 8.667, 22.474], [8.651, 10.414, 20.519], [2.196, 1.751, 18.52], [5.928, 3.416, 20.698], [3.438, 1.667, 22.477], [8.657, 6.925, 20.509], [7.087, 3.799, 16.816], [0.684, 6.919, 20.709], [3.217, 3.504, 18.373], [10.473, 5.476, 15.002], [6.045, 1.092, 16.362], [3.44, 8.658, 22.465], [7.398, 6.916, 22.091], [3.446, 8.04, 14.536], [10.064, 5.171, 20.996], [5.704, 4.247, 14.012], [7.312, 5.268, 18.861], [7.393, 3.42, 22.091], [3.405, 6.896, 20.517], [8.48, 7.018, 18.369], [0.606, 1.753, 17.158], [10.064, 8.666, 21.008], [3.399, 10.42, 20.52], [3.4, 3.407, 20.511], [3.438, 5.154, 22.471], [10.065, 1.668, 21.003], [0.998, 1.669, 22.533], [0.995, 5.169, 22.529], [7.396, 10.418, 22.099], [3.142, 6.984, 18.396], [9.826, 3.427, 16.928], [0.676, 3.418, 20.712], [2.149, 10.414, 22.108], [6.249, 8.664, 22.523], [0.678, 10.416, 20.725], [8.378, 3.616, 18.351], [5.811, 5.304, 17.353], [6.243, 5.167, 22.52], [6.777, 9.971, 18.15], [8.685, 5.175, 22.462], [0.704, 5.111, 16.801], [6.537, 0.135, 12.475], [1.88, 3.363, 16.453], [7.023, 6.924, 17.022], [2.148, 6.91, 22.102], [8.784, 10.352, 18.187], [1.442, 0.006, 16.815], [4.808, 1.668, 21.001], [4.43, 8.662, 18.939], [6.246, 1.673, 22.524], [4.324, 3.834, 16.711], [4.787, 1.454, 18.747], [4.816, 8.662, 20.998], [9.296, 9.43, 14.839], [5.924, 10.417, 20.714], [7.734, 10.485, 14.173], [2.148, 3.414, 22.1], [5.93, 6.913, 20.7], [0.825, 9.402, 14.485], [5.822, 8.772, 16.212], [2.037, 5.098, 18.461], [7.477, 1.783, 18.513], [3.806, 9.763, 16.594], [7.578, 2.264, 15.156], [3.283, 3.398, 15.636], [9.588, 8.661, 18.948], [1.029, 9.962, 12.987], [5.803, 1.759, 13.649]]}, "structure_after_r2SCAN": {"cell_angstrom": [10.5, 10.5, 28.0], "elements": "Si Si Si O Si O Si O O O O Si Si Si Si O O Si O Si Si O O Si O Si O O Si O O Si O Si O Si Si O Si Si Si O O O O O O O O Si O O O O Si O O O O O O O O O O O O O O O O O O Hf Hf O O O O O O O O O Hf O O O O O O O O Hf O O O Hf O Hf O O Hf O Hf Hf Hf O O O Hf O O Hf Hf O O Hf O O Hf Hf O O O Hf Hf O O Hf Hf O Hf O O O O Hf Hf O O Hf O O La O O O La Be O Be O", "tags": "101111000111011101011101101001101000010001110000010101001001000001010111211112112111222122212111221211221122222222112222112121111211212112121221111111111", "positions_angstrom": [[4.296, 7.289, 10.59], [4.583, 10.281, 6.386], [4.935, 3.07, 13.374], [10.319, 8.824, 10.433], [6.393, 1.085, 17.937], [8.319, 4.119, 10.369], [7.96, 3.932, 8.772], [3.571, 0.845, 5.628], [2.392, 4.998, 7.89], [10.24, 10.433, 12.453], [5.713, 6.909, 9.905], [6.665, 5.617, 13.658], [2.43, 1.911, 6.145], [4.709, 7.843, 13.454], [5.338, 2.16, 10.724], [2.76, 0.696, 9.965], [4.439, 0.126, 7.989], [3.397, 10.227, 11.091], [9.932, 1.533, 7.645], [8.458, 5.423, 11.326], [9.451, 10.064, 11.062], [4.314, 6.965, 12.176], [4.771, 2.489, 9.167], [9.447, 6.089, 13.985], [3.162, 6.376, 9.948], [3.667, 1.329, 8.791], [4.745, 0.668, 11.367], [2.744, 3.464, 5.717], [8.448, 7.494, 6.943], [9.59, 0.855, 16.232], [9.235, 7.691, 13.969], [3.612, 7.319, 6.674], [3.589, 2.995, 14.211], [7.721, 10.218, 6.205], [0.664, 5.128, 6.025], [2.115, 6.365, 8.722], [6.062, 6.389, 8.412], [7.955, 9.62, 11.475], [2.249, 4.91, 6.266], [8.604, 1.15, 8.498], [9.87, 1.815, 6.041], [4.741, 3.269, 11.761], [8.744, 6.709, 10.428], [7.04, 5.65, 12.101], [9.361, 3.34, 5.704], [0.924, 1.578, 5.576], [7.606, 2.42, 8.314], [9.434, 7.773, 8.221], [8.337, 8.736, 5.903], [9.954, 7.452, 9.674], [4.711, 6.505, 7.552], [6.845, 1.743, 11.014], [7.852, 10.403, 7.818], [8.942, 8.874, 16.607], [9.651, 4.77, 6.447], [9.295, 4.494, 8.02], [0.703, 6.458, 9.485], [6.132, 10.405, 5.86], [3.072, 6.178, 5.617], [4.646, 6.902, 16.894], [4.128, 8.732, 6.087], [7.008, 7.414, 7.637], [8.808, 6.131, 6.113], [6.715, 4.896, 8.402], [2.352, 7.602, 7.683], [8.027, 5.404, 14.52], [8.712, 0.802, 5.462], [3.967, 8.864, 10.428], [2.51, 1.845, 7.772], [9.243, 0.744, 9.944], [5.9, 6.94, 14.209], [9.6, 5.379, 12.502], [8.927, 1.773, 22.424], [2.296, 8.834, 15.887], [3.252, 10.366, 18.367], [10.024, 5.659, 18.266], [5.468, 9.228, 13.166], [8.897, 3.524, 20.47], [2.476, 9.99, 12.336], [10.238, 1.578, 18.784], [1.242, 8.759, 22.497], [2.177, 8.702, 18.3], [4.81, 5.192, 18.897], [1.89, 6.959, 16.566], [5.051, 5.261, 20.954], [8.93, 8.765, 22.433], [8.894, 10.512, 20.478], [2.431, 1.86, 18.467], [6.171, 3.514, 20.657], [3.681, 1.766, 22.436], [8.9, 7.023, 20.468], [7.284, 3.872, 16.797], [0.927, 7.017, 20.668], [3.432, 3.618, 18.337], [10.585, 5.604, 14.991], [6.243, 1.152, 16.347], [3.682, 8.756, 22.424], [7.641, 7.014, 22.05], [3.569, 8.104, 14.525], [10.307, 5.269, 20.955], [5.8, 4.317, 14.018], [7.523, 5.377, 18.82], [7.635, 3.519, 22.05], [3.648, 6.995, 20.476], [8.687, 7.131, 18.322], [0.825, 1.853, 17.113], [10.307, 8.764, 20.967], [3.641, 10.518, 20.479], [3.642, 3.505, 20.47], [3.68, 5.252, 22.43], [10.307, 1.767, 20.962], [1.24, 1.767, 22.492], [1.237, 5.267, 22.488], [7.638, 10.516, 22.058], [3.344, 7.078, 18.37], [10.036, 3.517, 16.901], [0.919, 3.517, 20.671], [2.392, 10.512, 22.067], [6.491, 8.762, 22.482], [0.92, 10.514, 20.684], [8.592, 3.73, 18.309], [6.024, 5.406, 17.308], [6.486, 5.265, 22.479], [7.016, 10.049, 18.122], [8.927, 5.273, 22.421], [0.907, 5.207, 16.754], [6.632, 0.181, 12.449], [2.08, 3.475, 16.408], [7.225, 7.023, 16.978], [2.39, 7.008, 22.061], [9.024, 10.44, 18.133], [1.612, 0.087, 16.814], [5.05, 1.766, 20.96], [4.651, 8.764, 18.891], [6.488, 1.772, 22.483], [4.522, 3.942, 16.665], [5.036, 1.534, 18.726], [5.058, 8.76, 20.957], [9.442, 9.518, 14.783], [6.166, 10.516, 20.673], [7.85, 10.549, 14.142], [2.391, 3.513, 22.059], [6.173, 7.011, 20.659], [0.961, 9.469, 14.476], [6.002, 8.873, 16.16], [2.233, 5.191, 18.436], [7.724, 1.867, 18.465], [3.976, 9.855, 16.549], [7.757, 2.336, 15.133], [3.47, 3.485, 15.613], [9.819, 8.755, 18.909], [1.128, 9.98, 12.974], [5.979, 1.84, 13.609]]}, "run_times": ["melt and quench of 2 cells with the learned potential PET-MAD, 64 runs (153 atoms): 1,815 to 4,744 s each on 4 vCPUs (AMD EPYC, Intel Xeon).", "r²SCAN relaxation, 127 runs (153 atoms): 96 to 649 s each on 16 vCPUs (AMD EPYC, Intel Xeon).", "HSE06 single point, 4 runs (153 atoms): 370 to 755 s each on 16 vCPUs (AMD EPYC, Intel Xeon)."]}